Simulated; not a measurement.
{"formula": "FeNi", "space_group": "P4/mmm", "property": "lattice thermal conductivity", "of": {"temperature_K": 300}, "method": {"name": "the phonons' Boltzmann equation with three-phonon, four-phonon and isotope scattering but none by electrons or spins, and wave-like tunnelling between branches, on forces from r²SCAN", "program": "The DFT code, phono3py 4.13 and FourPhonon 1.3, with our own scripts for the force constants", "known_error": "In our test on six metals, against the lattice's part in published calculations that have the electrons' scattering, three came within 15% and three were about 2 to 4 times too high, and four carbides and nitrides that we checked for their high values were 4 to 9 times too high."}, "notes": ["The conductivity is a mean over directions, for the perfect lattice as it is at 0 K, whether or not that survives to this temperature.", "The force constants were fitted to the forces in 82 randomly displaced supercells, without the long-range forces of Born charges, which need a gap.", "The forces are those of its ferromagnetic order at 0 K. Heat that the spins carry is left out, and so is their scattering of phonons.", "In r²SCAN the crystal has no gap, or one of under 0.1 eV. Heat that electrons carry, which is most of a good metal's, is left out, and so is their scattering of phonons. In our test, InAs, InSb and black phosphorus, whose calculated gaps are under 0.1 eV, came within 13% of their measured conductivities. Cu, TiC and θ-TaN came within 15% of the lattice's part in published calculations that have that scattering, but W was 4 times as high. Al was about 2 to 3.5 times as high as published even without it.", "The strongest bonds set the cubic forces' share, which says little of a loosely held atom.", "The carriers' medians are weighted by the heat that each mode carries, and that of the free path needn't be the product of the other two. These medians follow whichever modes still carry the heat, so more scattering can raise them.", "Branches are counted from the lowest at each wavevector.", "The phonons' mesh has 10,625 wavevectors, and a listed mode's share of the heat is that of all its equivalent wavevectors together. The modes nearest Γ also stand for the longer waves that the mesh misses, so their shares, and those of the lowest frequencies, depend on the mesh.", "The grains' walls are taken to scatter every phonon.", "The heat capacity and the diffusivity too are the vibrations' alone.", "The supercells' electrons are smeared by 0.2 eV, which weakens any anomaly that comes from the Fermi surface.", "Wavevectors q are in the reciprocal axes of the conventional cell.", "The remaining notes are on the crystal's structure and ground state.", "r²SCAN can give a metal moments that are too large, or that the real one lacks, and can choose the wrong order."], "structure": {"cell": {"a": 2.513, "c": 3.533}, "sites": [["Fe", "1a", 0, 0, 0], ["Ni", "1d", 0.5, 0.5, 0.5]], "relaxed_in": "r²SCAN", "starting_structure": "a measured one from the Crystallography Open Database"}, "values": {"conductivity_W_per_m_K": 39, "conductivity_by_axis_W_per_m_K": {"a": 42, "b": 42, "c": 33}, "isotopically_pure_conductivity_W_per_m_K": 44, "conductivity_in_100_nm_grains_W_per_m_K": 30, "lattice_thermal_diffusivity_mm2_per_s": 11, "isochoric_heat_capacity_MJ_per_m3_K": 3.4, "heat_carriers": {"median_free_path_nm": 21, "median_speed_km_per_s": 2.8, "median_lifetime_ps": 6.8, "percent_of_heat_capacity_that_carries_half_the_heat": 15}, "frequency_below_which_heat_is_carried_cm-1": {"50%": 167, "90%": 236}, "percent_of_heat_by_frequency_cm-1": {"0 to 50": 9, "50 to 100": 13, "100 to 150": 19, "150 to 200": 31, "200 to 250": 23, "250 to 300": 5}, "percent_of_heat_by_branch": {"1": 21, "2": 22, "3": 30, "4": 18, "5": 8, "6": 2}, "modes_that_carry_the_most_heat": [{"branch": 3, "at": "q = (1/25, 0, 0)", "equivalent_wavevectors": 4, "frequency_cm-1": 35, "speed_km_per_s": 6.4, "lifetime_ps": 67, "percent_of_heat": 1.1}, {"branch": 3, "at": "q = (1/25, 0, 1/17)", "equivalent_wavevectors": 8, "frequency_cm-1": 50, "speed_km_per_s": 6.5, "lifetime_ps": 37, "percent_of_heat": 1.1}, {"branch": 3, "at": "q = (0, 0, 1/17)", "equivalent_wavevectors": 2, "frequency_cm-1": 34, "speed_km_per_s": 6.0, "lifetime_ps": 140, "percent_of_heat": 1.1}, {"branch": 3, "at": "q = (1/25, 1/25, 1/17)", "equivalent_wavevectors": 8, "frequency_cm-1": 58, "speed_km_per_s": 6.1, "lifetime_ps": 32, "percent_of_heat": 0.8}, {"branch": 3, "at": "q = (1/25, 1/25, 0)", "equivalent_wavevectors": 4, "frequency_cm-1": 41, "speed_km_per_s": 5.4, "lifetime_ps": 74, "percent_of_heat": 0.8}, {"branch": 2, "at": "q = (1/25, 0, 0)", "equivalent_wavevectors": 4, "frequency_cm-1": 20, "speed_km_per_s": 3.7, "lifetime_ps": 99, "percent_of_heat": 0.5}, {"branch": 2, "at": "q = (1/25, 0, 1/17)", "equivalent_wavevectors": 8, "frequency_cm-1": 25, "speed_km_per_s": 3.1, "lifetime_ps": 65, "percent_of_heat": 0.4}, {"branch": 1, "at": "q = (1/25, 0, 1/17)", "equivalent_wavevectors": 8, "frequency_cm-1": 23, "speed_km_per_s": 3.5, "lifetime_ps": 50, "percent_of_heat": 0.4}], "heat_capacity_weighted_anharmonic_linewidth_percent_of_frequency": 0.58, "cubic_forces_at_classical_thermal_displacements_percent_of_harmonic": 13, "four_phonon_percent_of_heat_carrying_phonons_scattering": 10, "tunnelling_percent_of_conductivity": 0}, "ground_state": {"method": "r²SCAN", "program": "dft", "energy_above_hull_meV_per_atom": 0, "magnetic_order": "ferromagnetic"}, "notes_on_the_results": {"notes": ["The conductivity would be 17% higher without four-phonon scattering, and 19% lower in the relaxation-time approximation.", "Our own correction for the longest sound waves, which phono3py's mesh samples poorly, gives 3% of the conductivity.", "A separate calculation of its harmonic spectrum, by frozen waves, found no imaginary mode at its own wavevectors."]}, "run_times": {"this_property": ["Drawing of randomly displaced supercells: 1 s on 4 vCPUs (AMD EPYC).", "r²SCAN single point, 86 runs (spin-polarised): from 45 s (18 atoms, 80 k-points) to 11 min (30 atoms, 144 k-points) on 16 vCPUs, summing to 3.6 h.", "phono3py and FourPhonon, phonon Boltzmann transport with three-phonon scattering and randomly sampled four-phonon processes, after a fit of force constants to given forces (2 atoms, 10,625 three-phonon q-points): 4.8 min on 16 vCPUs (Intel Xeon).", "Together these used 58 vCPU-hours."]}}